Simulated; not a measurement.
{"formula": "TlBaNpS4", "space_group": "I4mm", "property": "altermagnetism and spin splitting", "method": {"name": "r²SCAN+rVV10", "program": "dft", "known_error": "Its classing of a given order agreed with a second analysis for all 137 antiferromagnets in our tests, so it is as sure as the calculated order and structure."}, "notes": ["These values belong to the calculated collinear order, which may well not be the real one, and another order would have others.", "In the calculated order, spins are opposed in half of the Np–Np pairs at 5.19 Å and in all at 7.33 Å. The real crystal's pattern can be another.", "The values leave out spin–orbit coupling.", "The remaining notes are on the crystal's structure and ground state.", "A partly filled 5f shell has several states in r²SCAN, and a calculation can end in one that is up to 0.1 eV per atom above the lowest, with another gap and another ranking of the magnetic orders.", "The moments on neptunium are the spins alone, without the orbital moment, which opposes the spin and is usually as large or larger. The real moments on neptunium, and their order, may be quite different, or they may vanish.", "r²SCAN puts the filled 5f levels of neptunium too high and the empty ones too low, so the real gap may be much wider than r²SCAN's.", "The ground state's two gaps alone don't show whether spin–orbit coupling has inverted the bands.", "With spin–orbit coupling a gap in r²SCAN+rVV10 is usually too narrow, unless the bands are inverted, so it needn't be nearer the real one than the gap without.", "r²SCAN+rVV10 can choose the wrong magnetic order, or give one to a crystal that really has none."], "caution": "The crystal's structure or ground state is in some doubt; see the notes after the results.", "values": {"is_altermagnet": false, "largest_spin_moment_within_a_sphere_μB": 2.23}, "structure": {"cell": {"a": 5.187, "c": 15.464}, "sites": [["Tl", "2a", 0, 0, 0], ["Ba", "2a", 0, 0, 0.2785], ["Np", "2a", 0, 0, 0.639], ["S", "2a", 0, 0, 0.4782], ["S", "2a", 0, 0, 0.8037], ["S", "4b", 0, 0.5, 0.1473]], "relaxed_in": "r²SCAN+rVV10", "starting_structure": "a calculated one from the Alexandria database"}, "ground_state": {"method": "r²SCAN+rVV10", "program": "dft", "energy_above_hull_meV_per_atom": 151, "magnetic_order": "antiferromagnetic", "kind_of_order_is_decided_in_this_method": false}, "notes_on_the_results": {"notes": ["It isn't an altermagnet, since a translation takes one spin's atoms to the other's, which makes the two spins' bands the same at every k-point. None of the orders that were searched is one.", "The remaining notes are on the crystal's structure and ground state.", "The magnetic order is undecided, since the states that were compared may fill their orbitals differently.", "In its magnetic order, a distortion strains the crystal by up to 0.5% and shifts atoms by up to 0.03 Å, which is averaged out in the structure that is given."]}}